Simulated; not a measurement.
{"formula": "Mg4Ag2Ga", "space_group": "R-3m", "property": "optical response and colour of a metal", "method": {"name": "r²SCAN", "program": "dft", "known_error": "In our tests on 21 metals, its reflectance near 633 nm missed the measured one by 4 percentage points in the median, but by 19 to 28 in copper, TiN and AuAl₂, and in an earlier test by 38 in VN."}, "notes": ["The spectrum is that of independent particles, without local fields or spin–orbit coupling. The free electrons' damping isn't calculated, but taken as 0.1 eV. The transitions between bands are smeared by 0.1 eV, and their lifetimes, which would smooth peaks and dips, are left out.", "A reflectance is a flat surface's at normal incidence, and the colour is that of its mirror reflection in daylight. They and ε are means over polarisations. The film is free-standing and has that mean ε, and the sunlight is AM1.5G. The sphere is far smaller than the wavelength, and a value for a range is a mean over photon energy.", "r²SCAN puts the filled d bands of Ag too high, so any transitions from them begin too low, in a true metal by some tenths of an eV.", "The lowest plasmon is taken as the first energy at which ε₁ rises through zero with an ε₂ under 2, or under 5 if that zero is sharp. The strongest peak of energy loss can lie far higher. Over 8 eV ε₁ often grazes zero, so the plasmon can be many eV wide, and another zero could have counted. Its energy hasn't been tested against measurement."], "values": {"unscreened_plasma_energy_of_free_electrons_eV": 6.51, "least_unscreened_plasma_energy_over_polarisations_eV": 6.09, "polarisation_of_plasmon_and_onset": "none, as they are those of the mean ε", "lowest_plasmon_eV": 10.42, "interband_onset_eV": null, "reflectance_percent": {"450 nm": 81, "550 nm": 81, "633 nm": 80, "650 nm": 79}, "permittivity_at_633_nm": {"ε1": -28, "ε2": 23}, "interband_ε2": {"0.5 eV": 95, "0.75 eV": 73, "1 eV": 42, "1.25 eV": 28, "1.5 eV": 26, "2 eV": 20, "3 eV": 5.5, "5 eV": 1.7}, "plasmonic_quality_−ε1/ε2_at_633_nm": 1.2, "colour_CIELAB": {"L*": 92, "a*": -1, "b*": 0, "C*": 1}, "sunlight_absorbed_by_an_opaque_piece_percent": 21, "daylight_through_a_10_nm_film_percent": 19, "width_of_hyperbolic_range_eV": 0.0, "absorption_of_a_small_sphere_in_water_um2_per_um3": {"400 to 700 nm": 11, "700 to 1350 nm": 3.1}, "mean_interband_ε2_from_800_to_2500_nm": 50}, "structure": {"cell": {"a": 4.625, "c": 22.706}, "sites": [["Mg", "6c", 0, 0, 0.1288], ["Mg", "6c", 0, 0, 0.3799], ["Ag", "6c", 0, 0, 0.2512], ["Ga", "3a", 0, 0, 0]], "relaxed_in": "r²SCAN", "starting_structure": "a calculated one from the Alexandria database"}, "ground_state": {"method": "r²SCAN", "program": "dft", "energy_above_hull_meV_per_atom": 81, "magnetic_order": "none"}, "notes_on_the_results": {"notes": ["The free electrons' plasma energy is 6.51 eV (6.7 across c and 6.1 along c). With the transitions between bands, the lowest plasmon lies at 10.42 eV, where the mean ε₁ rises through zero and ε₂, with the free electrons' part, is 0.70.", "Up to 8 eV, the mean ε₂ of the transitions between bands has a local peak of 93 at 0.6 eV. It is already over 1 at 0.3 eV, the lowest energy that is looked at, so no onset is given. A clear window, in which it stays under 1 just above the plasmon, is looked for only where the plasmon lies under 5 eV.", "At 633 nm, depending on the polarisation, it reflects 81% across c and 78% along c, a contrast of 3 points.", "The absorption of a small sphere of it in water has no strong, clear peak between 0.5 and 5 eV, but rises to 306 μm² per μm³ by 5 eV. The sphere's plasmon needs ε₁ near −3.5 and a small ε₂."]}, "run_times": {"this_property": ["r²SCAN single point with independent-particle optics (7 atoms, 500 k-points, 88 bands, k·p interpolation between the k-points): 1.7 min on 4 vCPUs (Intel Xeon)."]}}